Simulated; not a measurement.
{"formula": "Rb2NaNpO4", "space_group": "P2/m", "property": "band gap", "method": {"name": "HSE06, without phonons or spin–orbit coupling", "program": "dft", "known_error": "We have no test on such magnets, and in our tests on four magnetic dioxides of actinides HSE06 missed the measured gap by 0.3 eV on average."}, "notes": ["The least direct gap is taken within one spin.", "Spin–orbit coupling, which is left out, splits a partly filled f shell, and may change this gap markedly.", "Coordinates of k are in the reciprocal axes of the conventional cell.", "The remaining notes are on the crystal's structure and ground state.", "A partly filled 5f shell has several states in r²SCAN, and a calculation can end in one that is up to 0.1 eV per atom above the lowest, with another gap and another ranking of the magnetic orders.", "The ground state's moments on neptunium are the spins alone, without the orbital moments that spin–orbit coupling brings. The real moments on neptunium, and their order, may be quite different, or they may vanish.", "r²SCAN puts the filled 5f levels of neptunium too high and the empty ones too low, so the real gap may be much wider than r²SCAN's, as it was by 1.5 to 2 eV in our tests of three dioxides.", "r²SCAN can choose the wrong magnetic order, or give one to a crystal that really has none."], "caution": "The crystal's structure or ground state is in some doubt; see the notes after the results.", "values": {"band_gap_eV": 3.3, "gap_type": "indirect", "valence_top_at": "Γ", "conduction_bottom_at": "zone-boundary point k = (0.5, 0.5, 0)", "least_direct_gap_eV": 3.47, "least_direct_gap_at": "zone-boundary point k = (0, 0.5, 0.5)", "band_gap_with_spin_orbit_eV": null}, "structure": {"cell": {"a": 5.994, "b": 3.565, "c": 6.73, "beta": 107.53}, "sites": [["Rb", "1a", 0, 0, 0], ["Rb", "1e", 0.5, 0.5, 0], ["Na", "1f", 0, 0.5, 0.5], ["Np", "1g", 0.5, 0, 0.5], ["O", "2m", 0.2862, 0, 0.675], ["O", "2n", 0.2937, 0.5, 0.3175]], "relaxed_in": "r²SCAN", "starting_structure": "a calculated one from the Alexandria database"}, "ground_state": {"method": "r²SCAN", "program": "dft", "energy_above_hull_meV_per_atom": 0, "band_gap_eV": 1.25, "band_gap_with_spin_orbit_eV": 1.13, "magnetic_order": "ferromagnetic", "kind_of_order_is_decided_in_this_method": false}, "notes_on_the_results": {"notes": ["Both edges belong to the majority spin.", "HSE06 with spin–orbit coupling isn't set up here for magnets. The change that the coupling makes in r²SCAN would leave a gap of 3.18 eV, but what it does to this partly filled shell there needn't hold in HSE06.", "The remaining notes are on the crystal's structure and ground state.", "The magnetic order is undecided, since the lowest states are too close to rank with confidence."]}, "run_times": {"this_property": ["HSE06 single point with band energies, 2 runs (8 atoms, 50 k-points, bands at 10 k-points, spin-polarised): 1.9 to 2.7 min each on 16 vCPUs (Intel Xeon).", "PBEsol+U single point, 2 runs (8 atoms, 24 k-points, spin-polarised): 9 to 15 s each on 4 vCPUs (Intel Xeon).", "PBEsol+U search for the lowest filling of the orbitals (8 atoms, 24 k-points, spin-polarised, light settings): 31 s on 4 vCPUs (Intel Xeon).", "Together these used 77 vCPU-minutes."]}}